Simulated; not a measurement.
{"formula": "Eu2MgMoO6", "space_group": "C2/m", "property": "relaxed structure and formation energy", "method": {"name": "r²SCAN", "program": "dft", "known_error": "On oxides and halides in our tests, it missed measured formation enthalpies by 0.07 eV per atom and volumes by 1% on average. Its competing phases and elements may have used any of our builds. Put on one zero, their energies agreed within 0.13 meV per atom in nine of ten, but about one magnetic run in fifty ended in another state."}, "notes": ["A learned potential took the relaxation's first steps, and DFT finished it. No distortion of lower symmetry was looked for, except any that an order of spins or orbitals brings, so the crystal may be unstable against one.", "The hull is built from a list of measured and predicted phases of these elements, in the same method. Most of those were relaxed by a learned potential and then loosely by DFT, which in a few left the potential's cell as it was.", "In our tests the cohesive energies of 22 transition metals missed by 0.4 eV per atom on average, and a compound carries its elements' errors in proportion.", "A label such as O1 counts that element's sites, in the structure's order.", "r²SCAN can make the volume of a compound of divalent Eu 5% too small.", "r²SCAN can give a metal moments that are too large, or that the real one lacks, and can choose the wrong order."], "caution": "Some of these results are doubtful; see the notes after them.", "structure": {"cell": {"a": 9.621, "b": 5.539, "c": 5.591, "beta": 125.82}, "sites": [["Eu", "4i", 0.2499, 0, 0.7604], ["Mg", "2a", 0, 0, 0], ["Mo", "2d", 0, 0.5, 0.5], ["O", "4i", 0.2586, 0, 0.338], ["O", "8j", 0.0436, 0.2544, 0.7862]], "relaxed_in": "r²SCAN", "before_relaxation": {"source": "a calculated one from the Alexandria database", "space_group": "C2/m", "cell": {"a": 9.684, "b": 5.648, "c": 5.676, "beta": 125.65}, "sites": [["Eu", "4i", 0.2505, 0, 0.7693], ["Mg", "2a", 0, 0, 0], ["Mo", "2d", 0, 0.5, 0.5], ["O", "4i", 0.2611, 0, 0.3512], ["O", "8j", 0.052, 0.2528, 0.7982]]}}, "values": {"formation_energy_eV_per_atom": -2.926, "energy_above_hull_meV_per_atom": 0, "cohesive_energy_eV_per_atom": 5.8, "band_gap_eV": 0.0, "states_at_fermi_level_per_eV_per_atom": 0.37, "unenhanced_sommerfeld_coefficient_mJ_per_K2_per_mol_of_atoms": 0.87, "density_g_per_cm3": 7.15, "volume_Å3_per_atom": 12.08, "magnetic_order": "ferromagnetic", "kind_of_order_is_decided_in_this_method": true, "net_moment_μB_per_formula_unit": 14.0, "dimensions_of_bonding": 3, "is_polar": false, "nearest_neighbours_Å": {"Mo–O": 1.94, "Mg–O": 2.04, "Eu–O": 2.41}, "neighbours": {"Eu": "11 O at 2.41 to 3.06 Å [1 more O at 3.18 Å]", "Mg": "6 O (4 at 2.04 and 2 at 2.06 Å) [MgO₆ octahedron]", "Mo": "6 O (2 at 1.94 and 4 at 1.95 Å) [MoO₆ octahedron]", "O1": "1 Mo at 1.94 Å, 1 Mg at 2.06 Å and 3 Eu (1 at 2.41 and 2 at 2.82 Å)", "O2": "1 Mo at 1.95 Å, 1 Mg at 2.04 Å and 4 Eu (2 at 2.51 to 2.52 and 2 at 3.03 to 3.06 Å)"}, "shortest_distances_of_other_pairs_Å": {"Eu–Mo": 3.35, "Eu–Mg": 3.37, "Eu–Eu": 3.85, "Mg–Mo": 3.9}, "lowest_mixture_of_other_formulas": [{"formula": "Eu3MoO6", "space_group": "R-3", "share_of_atoms": 0.5, "formation_energy_eV_per_atom": -2.945, "structure_is_by_analogy": true}, {"formula": "EuMoO4", "space_group": "I4_1/a", "share_of_atoms": 0.3, "formation_energy_eV_per_atom": -2.77, "structure_is_from": "the Materials Project"}, {"formula": "MgO", "space_group": "Fm-3m", "share_of_atoms": 0.2, "formation_energy_eV_per_atom": -2.973, "structure_is_from": "the Materials Project"}], "energy_above_that_mixture_meV_per_atom": -28}, "notes_on_the_results": {"notes": ["The states at the Fermi level are averaged over about 0.1 eV. Its bands overlap so little that this average may be what gives it most of them, so they and the Sommerfeld coefficient are only rough.", "Through its 11 O, Eu shares faces with 4 Eu, 3 Mg and 3 Mo, edges with 2 Eu, 1 Mg and 1 Mo, and corners with 10 Eu. Through its 6 O, Mg shares faces with 6 Eu, edges with 2 Eu, and corners with 6 Mo. Through its 6 O, Mo shares faces with 6 Eu, edges with 2 Eu, and corners with 6 Mg.", "The formation energy is relative to distorted bcc Eu (antiferromagnetic in r²SCAN), hcp Mg, bcc Mo and O₂ molecules.", "Another structure of this formula, one built by analogy with a form of Sr₂MgMoO₆, in space group I4/m, lies 5 meV per atom above the crystal, which counts as a tie, and has nearly the same volume.", "Any gap is under 0.05 eV, as the valence and conduction bands touch or nearly do. r²SCAN puts europium's filled 4f states too high, which often closes a gap, and then makes its magnetic order unreliable. In that functional the crystal's electrons nearly fill whole bands, so the real one may well be a semiconductor."]}, "run_times": {"relaxation_and_ground_state": ["The learned potential PET-OMat, first guess at the structure, which DFT may not use (10 atoms): 8 s on 4 vCPUs (Intel Xeon).", "r²SCAN single point, 4 runs (10 atoms, spin-polarised): from 15 s (4×4×4 k-mesh) to 36 s (6×6×6 k-mesh, light settings) on 4 vCPUs (Intel Xeon), summing to 92 s.", "r²SCAN single point, 14 runs (spin-polarised): from 11 s (20 atoms, 108 k-points, light settings) to 49 s (20 atoms, 378 k-points) on 16 vCPUs (Intel Xeon), summing to 4.5 min.", "r²SCAN relaxation, 2 runs (spin-polarised): 23 s (10 atoms, 300 k-points, 6 steps) and 4.6 min (20 atoms, 378 k-points, 5 steps) on 16 vCPUs (Intel Xeon).", "r²SCAN single point with band energies, 2 runs (10 atoms, 756 k-points, spin-polarised): 32 s (bands at 12 k-points) and 50 s (bands at 476 k-points) on 16 vCPUs (Intel Xeon).", "Together these used 3.0 vCPU-hours."]}}